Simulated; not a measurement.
{"formula": "ZrV4Mo", "space_group": "F-43m", "property": "magnetic moments under pressure", "method": {"name": "r²SCAN, from cells of slightly less and more volume with the shape and atoms relaxed, at 0 K", "program": "dft", "known_error": "In our tests of r²SCAN on three strongly magnetic metals, the net moment's fall with pressure was within 12% of the measured one in two of them, but three times too small in YFe₂, and in 29 crystals whose d ln m/d ln V was 1 or more, another meta-GGA found no magnetic order in half, and typically differed by a factor of two in the rest."}, "caution": "The crystal's structure or ground state is in some doubt; see the notes after the results.", "structure": {"cell": {"a": 7.152}, "sites": [["Zr", "4a", 0, 0, 0], ["V", "16e", 0.6253, 0.6253, 0.6253], ["Mo", "4c", 0.25, 0.25, 0.25]], "relaxed_in": "r²SCAN", "starting_structure": "a calculated one from the Alexandria database"}, "values": {"log_moment_slope_with_log_volume": null, "hydrostatic_bulk_modulus_GPa": 183}, "ground_state": {"method": "r²SCAN", "program": "dft", "energy_above_hull_meV_per_atom": 86, "magnetic_order": "ferromagnetic", "kind_of_order_is_decided_in_this_method": false}, "notes_on_the_results": {"notes": ["With 2% less and more volume (steps of 0.02 in ln V), and the shape and atoms relaxed, in the same magnetic order, the pressure changes by +3.81 and −3.52 GPa, which is a bulk modulus of 183 GPa.", "The moments are lost when squeezed, so no slope is given. From the squeezed cell to the stretched one, the integral of the spin density's size is 0.000, 0.056 and 0.093 μB per atom.", "The remaining notes are on the crystal's structure and ground state.", "DFT often gives a metal weak moments that the real one lacks, so this one's may not be real."]}, "run_times": {"this_property": ["r²SCAN relaxation in a fixed cell, 4 runs (6 atoms, 1,024 k-points, spin-polarised): from 9 s (1 step) to 40 s (3 steps) on 16 vCPUs, summing to 99 s."]}}